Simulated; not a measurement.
{"formula": "Cs4Na2BiAs", "space_group": "P-6m2", "property": "effective masses", "method": {"name": "r²SCAN+rVV10 without spin–orbit coupling or phonons, as the bare bands' conductivity masses, averaged over each edge's carriers at 300 K", "program": "The DFT code and BoltzTraP2 26.3.1"}, "notes": ["A carrier's mass is the harmonic mean over directions.", "The distance to the next band is the least at one k-point, among the states within 0.1 eV of the edge.", "Spin–orbit coupling splits a degenerate valence top, and can make the holes' density-of-states mass lighter.", "The remaining notes are on the crystal's structure and ground state.", "The ground state's two gaps alone don't show whether spin–orbit coupling has inverted the bands.", "Without spin–orbit coupling, the gap in r²SCAN+rVV10 of a compound of Pb, Bi or Po can be far wider than the real one, as it is in PbTe and Bi₂Te₃.", "With spin–orbit coupling a gap in r²SCAN+rVV10 is usually too narrow, unless the bands are inverted, so it needn't be nearer the real one than the gap without."], "caution": "Some of these results are doubtful; see the notes after them.", "values": {"electron_mass_mₑ": 0.17, "electron_masses_by_direction_mₑ": {"in the ab plane": 0.15, "along c": 0.23}, "electron_density_of_states_mass_mₑ": 0.17, "effective_density_of_conduction_states_at_300_K_per_cm3": 1.7e+18, "conduction_bottom_at": "Γ", "distance_to_the_next_conduction_band_eV": 1.43, "hole_mass_mₑ": 3.7, "hole_masses_by_direction_mₑ": {"in the ab plane": 3.8, "along c": 3.6}, "hole_density_of_states_mass_mₑ": 7.7, "effective_density_of_valence_states_at_300_K_per_cm3": 5.4e+20, "valence_top_at": "Γ", "distance_to_the_next_valence_band_eV": 0.0}, "structure": {"cell": {"a": 5.662, "c": 12.277}, "sites": [["Cs", "2g", 0, 0, 0.3445], ["Cs", "2h", "1/3", "2/3", 0.172], ["Na", "1e", "2/3", "1/3", 0], ["Na", "1f", "2/3", "1/3", 0.5], ["Bi", "1a", 0, 0, 0], ["As", "1d", "1/3", "2/3", 0.5]], "relaxed_in": "r²SCAN+rVV10", "starting_structure": "a calculated one from the Open Quantum Materials Database"}, "ground_state": {"method": "r²SCAN+rVV10", "program": "dft", "energy_above_hull_meV_per_atom": 28, "magnetic_order": "none"}, "notes_on_the_results": {"notes": ["Spin–orbit coupling, which is left out, takes much of HSE06's gap, so the real masses may be far from these, and even several times lighter.", "Two bands meet at the valence top, to within 5 meV.", "Spin–orbit coupling may invert these bands, which would make these masses false."], "on_the_method": {"known_error": "We have no test on bands as narrow as its holes', whose masses depend strongly on the functional, and whose real carriers often hop as small polarons."}}, "run_times": {"this_property": ["r²SCAN+rVV10 single point with band energies, 3 runs (8 atoms, 108 k-points): from 30 s (bands at 23 k-points) to 48 s (bands at 40 k-points) on 4 vCPUs (Intel Xeon), summing to 1.9 min.", "r²SCAN+rVV10 single point with band energies, 3 runs (8 atoms, 108 k-points): from 16 s (bands at 140 k-points) to 39 s (bands at 320 k-points) on 16 vCPUs (Intel Xeon), summing to 80 s.", "BoltzTraP2, band interpolation and Boltzmann transport (8 atoms, 6 bands, 205 irreducible k-points): 13 s on 4 vCPUs (AMD EPYC).", "Together these used 30 vCPU-minutes."]}}